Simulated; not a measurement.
{"formula": "FeZr6Cl15", "space_group": "Im-3m", "property": "a calculation that gave no result", "of": {"calculation": "a fit to the energies of spin orders", "settings": {"transition": "Curie"}}, "method": {"name": "a fit to the energies of spin orders, for the crystal as relaxed in r²SCAN+rVV10", "program": "The DFT code for the ground state"}, "notes": ["The remaining notes are on the crystal's structure and ground state.", "r²SCAN+rVV10 can choose the wrong magnetic order, or give one to a crystal that really has none.", "r²SCAN puts the magnetic metals Cr, Fe and Co too low in energy beside many of their compounds, so this crystal's energy above the hull may be too high."], "caution": "The crystal's structure or ground state is in some doubt; see the notes after the results.", "structure": {"cell": {"a": 10.178}, "sites": [["Fe", "2a", 0, 0, 0], ["Zr", "12e", 0.24, 0, 0], ["Cl", "6b", 0, 0.5, 0.5], ["Cl", "24h", 0, 0.2497, 0.2497]], "relaxed_in": "r²SCAN+rVV10", "starting_structure": "a calculated one from the Materials Project"}, "ground_state": {"method": "r²SCAN+rVV10", "program": "dft", "energy_above_hull_meV_per_atom": 16, "magnetic_order": "ferromagnetic", "kind_of_order_is_decided_in_this_method": false}, "notes_on_the_results": {"notes": ["The calculation in r²SCAN+rVV10 gave no ordering temperature. The couplings were to be fitted to the energies of collinear orders. 4 runs were made, in cells of up to 44 atoms, of which 3 are left out, for moments that changed their sizes or directions. The k-meshes have 48 points. The order's distortion, which is averaged out of the structure, is left out of these runs too. It lowers the calculated order, so the model can understate that order's stability and its ordering temperature. That leaves too few to fix the couplings, so there are no values. Spins that turn over or change size with their order don't follow a Heisenberg model.", "The remaining notes are on the crystal's structure and ground state.", "The magnetic order is undecided, since the lowest states are too close to rank with confidence.", "A distortion to a lower symmetry strains the crystal by up to 1.5% and shifts atoms by up to 0.04 Å, which is averaged out in the structure that is given.", "In r²SCAN+rVV10, a gap as narrow as this crystal's is often half the real one, or less."]}, "run_times": {"this_calculation": ["r²SCAN+rVV10 single point, 4 runs (44 atoms, spin-polarised): from 25 s (54 k-points) to 2.1 min (48 k-points) on 16 vCPUs (AMD EPYC), summing to 4.1 min."]}}